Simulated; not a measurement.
{"fragment": "Ti(N(CH3)2)", "formula": "TiC2H6N", "face": "C54-TiSi₂(111)", "about": "Part of a network of reactions for the thermal atomic layer deposition of TiSi2 on itself. The slab was cut from the crystal at rev-vdW-DF2's lattice (a = 4.805, b = 8.267, c = 8.541 Å), and is 6.9 Å thick, with its lowest 42% of atoms held and Si outermost. In rev-vdW-DF2 it had the lowest surface energy of 26 endings of 9 low-index faces that aren't polar, each in its smallest cell, at chemical potentials midway between those of the film's equilibria with its two neighbouring solids. In rev-vdW-DF2's tests of this slab with Cl, CO and an adatom, a finer k-mesh than the energies' moved an energy of adsorption by up to 0.01 eV (1.1%), a wider cell (where the site was the same) by 0.006 eV (0.5%), and more held layers by 0.04 eV (3.5%), where the percentages are of those energies' mean size. The film is taken to be this form of the crystal, though it may grow in another, or be amorphous.", "method": "Plane-wave PAW DFT. rev-vdW-DF2 made the structures and vibrations, from starts that learned potentials proposed, and r²SCAN+rVV10, optB88-vdW and RPBE are single points on those structures. optB88-vdW is close kin to rev-vdW-DF2, so their agreement shows little, and RPBE has no dispersion, so it binds large fragments too weakly. A star marks what is adsorbed. Each fragment is alone in its cell on a clean face, where a film that grows is crowded and rough. Energies are electronic, with no zero-point energy unless they say so. The slab is Ti24Si48, with its lowest 30 atoms held, in a cell of 1.36 nm² by 25 Å, with a dipole correction. Its k-mesh is 2×2 shifted for structures and 3×3 for energies, which are extrapolated from a Gaussian smearing of 0.2 eV. Each energy had a search for lower electronic states. rev-vdW-DF2's also tested for a magnet, and the other methods have spin only where it found one. Free molecules and solids were relaxed in rev-vdW-DF2 too, in cells and meshes of their own, and each method has one cutoff for them and the slab. Atoms count as bonded within 1.22 times the sum of their covalent radii plus 0.1 Å, and hollows of different stacking aren't told apart. Wavenumbers are with the slab held still, so by the reduced mass the stretch of a bond to one of its atoms is too low, by up to about half where that atom is much the lighter.", "search": "The learned potential PET-MAD relaxed 112 starts, which were made by docking it at random sites. It then tried 64 changes to the lowest. Another learned potential relaxed 144 more starts. DFT relaxed 5 of the proposed structures.", "known_errors": ["Against 9 binding energies of H, O and small molecules on Ru, Rh and Ir, derived from measurements, the mean absolute error was 0.33 eV (29% of the mean size) in rev-vdW-DF2, 0.49 (43%) in r²SCAN+rVV10, 0.33 (29%) in optB88-vdW and 0.29 (25%) in RPBE. In rev-vdW-DF2, all of them were too strong. RPBE's error is mostly that of NH₃ and two alkanes, which it binds too weakly or not at all. In rev-vdW-DF2, 7 differences between them of over 0.2 eV (0.61 on average) were 25% off, and 100% had the right sign. So rev-vdW-DF2 missed our pass mark (0.2 eV and 25%, with differences under 50% off and 85% right in sign). Trends between faces are barely tested. No measured case had a halogen, a precursor or a large ligand, or was on Mo or a compound.", "In all 26 whole reactions that were checked against tabulated enthalpies (of metal halides, carbonyls and RuO₄), all four methods put the way from the gaseous precursor to the film too far uphill, by a mean 1.6 to 1.9 eV a molecule (47% to 57% of the mean size). Their spread doesn't show this error, and how it's shared among the steps is unknown.", "A random 75 early fragments were searched again, about three times as hard and from another seed. In rev-vdW-DF2 that found a state over 0.1 eV lower (3% of a mean formation energy) in 6 of them, by at most 0.8 eV. The larger ones among them had had about 50 to 65 starts on PET-MAD, where later ones have 112."], "formation_energy_eV": {"reaction": "Ti(solid) + 2 CH4(g) + NH3(g) → Ti(N(CH3)2)* + 2.5 H2(g)", "rev-vdW-DF2": 0.27, "r²SCAN+rVV10": 0.4, "optB88-vdW": 0.19, "RPBE": 1.03, "range": "0.84 eV, 178% of their mean size (0.21 eV without RPBE)", "signs": "agree"}, "in_rev-vdW-DF2": {"bonded": "Ti to 4 Si and 2 Ti", "bonds_to_the_slab_Å": {"Ti1–Si(s)": [2.59, 2.59, 2.73, 2.79], "Ti1–Ti(s)": [2.73, 3.38]}, "own_bonds_Å": {"Ti1–C2": 2.64, "Ti1–N6": 1.88, "C2–N6": 1.45, "N6–C7": 1.44}, "bader_charge_e": 0.94, "bader_charges_e": {"Ti1": 1.34, "C2": 0.31, "N6": -1.11, "C7": 0.36}, "work_function_eV": {"clean": 4.68, "with_it": 4.14}, "d_band_centre_of_the_bonded_atoms_when_clean_eV": 1.08, "largest_move_of_a_slab_atom_Å": 0.21, "wavenumbers_cm-1": "35 48 60 106 137 162 192 201 261 306 313 563 905 1042 1049 1093 1158 1240 1383 1389 1413 1427 1431 1460 2817 2876 2896 2914 2928 3015", "poses_and_their_eV_above_it_on_the_structures_mesh": [["Ti to 4 Si and 2 Ti", 0.0], ["Ti to 4 Si and 2 Ti; N to 1 Si", 0.27]], "structure_Å": "Ti1 0.00 0.00 0.75; C2 -0.60 -0.66 3.24; H3 -1.35 -0.15 3.87; H4 -0.05 -1.39 3.85; H5 -1.17 -1.24 2.48; N6 0.29 0.29 2.59; C7 1.04 1.15 3.47; H8 1.70 0.55 4.14; H9 0.37 1.75 4.11; H10 1.67 1.83 2.88; Ti(s) -0.14 0.01 -1.97; Ti(s) 2.80 -0.68 -1.01; Si(s) -1.14 -2.17 -0.57; Si(s) 1.62 1.58 -0.51; Si(s) 1.19 -2.36 0.04; Si(s) -1.97 1.53 0.05"}, "run_times": ["a search for a fragment's poses with the learned potential PET-MAD (82 atoms): 647 s on 16 vCPUs (AMD EPYC).", "relaxations with a learned potential, and not DFT (82 atoms): 42 s on one shared H100.", "rev-vdW-DF2 relaxation of a slab, 6 runs (72 to 82 atoms): 25 to 271 s each on 16 vCPUs (AMD EPYC).", "rev-vdW-DF2 single point on a slab, with a search for lower electronic states, 3 runs (72 to 82 atoms): 14 to 272 s each on 16 vCPUs (AMD EPYC).", "r²SCAN+rVV10 single point on a slab, with a search for lower electronic states, 2 runs (72 to 82 atoms): 85 to 186 s each on 16 vCPUs (AMD EPYC).", "optB88-vdW single point on a slab, with a search for lower electronic states, 2 runs (72 to 82 atoms): 27 to 55 s each on 16 vCPUs (AMD EPYC).", "RPBE single point on a slab, with a search for lower electronic states, 2 runs (72 to 82 atoms): 19 to 29 s each on 16 vCPUs (AMD EPYC).", "rev-vdW-DF2 force constants of an adsorbate by finite differences in the DFT code, 2 runs (82 atoms): 510 to 539 s each on 16 vCPUs (AMD EPYC)."]}